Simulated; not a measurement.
{"material": "amorphous Zn₅₀Ge₂₆In₁₃Sn₁₁ oxide", "nominal_atomic_percent": {"Ge": 10.68, "In": 5.34, "O": 58.93, "Sn": 4.52, "Zn": 20.53}, "how_its_cells_were_made": "The learned potential PET-MAD-S 1.6 cooled 6 melts of about 100 atoms (starting temperature 3300 to 3700 K) at 72 to 82 K/ps, with its pressure corrected to DFT's, to 45% of their starting temperature, and then to 300 K in a few ps. VASP, in r²SCAN+rVV10 without spin, then relaxed each glass's atoms and volume at 0 K. Springs kept the hot anions from pairing. So fast a quench leaves more disorder than a real glass has, and the composition may really crystallise or unmix.", "cell": "Number 6 of 6. One cell's values scatter about the glass's.", "atoms_in_the_cell": {"Ge": 10, "In": 6, "O": 57, "Sn": 4, "Zn": 20}, "structure": {"method": "A learned potential's quench, last relaxed in r²SCAN+rVV10 by our DFT code.", "cubic_cell_side_angstrom": 10.582, "positions_angstrom": {"Ge": [[2.4, 5.24, 1.32], [9.44, 2.28, 4.44], [7.64, 4.02, 9.37], [8.87, 2.21, 1.55], [1.28, 7.39, 5.59], [2.39, 1.08, 8.11], [3.79, 0.2, 3.52], [9.06, 0.03, 9.38], [10.58, 7.25, 0.59], [7.84, 8.1, 7.05]], "In": [[4.89, 9.23, 8.58], [4.3, 5.27, 4.07], [7.01, 3.95, 4.61], [3.75, 0.31, 0.53], [9.57, 5.1, 2.54], [7.56, 7.47, 10.4]], "O": [[3.38, 3.61, 5.35], [8.76, 6.59, 7.11], [7.58, 3.33, 0.44], [0.01, 9.59, 3.62], [1.97, 4.36, 10.45], [2.25, 8.58, 4.65], [4.81, 10.13, 4.73], [4.61, 3.82, 0.5], [9.02, 6.82, 1.27], [9.3, 4.1, 8.84], [2.63, 4.54, 2.91], [8.1, 0.88, 4.81], [8.81, 9.43, 7.67], [3.07, 10.42, 9.19], [0.15, 10.06, 9.24], [5.58, 1.25, 10.53], [3.72, 2.31, 8.13], [5.94, 0.05, 7.49], [3.35, 9.54, 2.28], [2.23, 0.89, 3.96], [0.14, 8.74, 6.13], [1.87, 1.38, 0.92], [4.46, 1.35, 2.38], [0.87, 8.69, 1.02], [10.15, 3.49, 1.23], [2.3, 0.16, 6.67], [5.0, 7.2, 3.71], [6.45, 3.27, 8.28], [10.41, 1.35, 5.79], [6.84, 5.58, 9.56], [5.72, 4.08, 2.96], [4.39, 7.76, 7.19], [9.9, 1.33, 2.87], [0.29, 6.13, 4.7], [7.33, 1.31, 1.97], [5.89, 2.43, 5.58], [4.2, 4.98, 8.15], [9.57, 1.12, 0.23], [8.45, 3.29, 3.14], [6.71, 7.85, 8.43], [5.75, 5.15, 5.94], [8.85, 3.52, 5.7], [7.33, 9.17, 2.62], [1.33, 7.01, 7.41], [3.55, 6.48, 0.92], [0.41, 3.35, 3.96], [0.82, 6.08, 1.67], [8.03, 9.54, 10.31], [8.5, 1.34, 8.32], [7.01, 8.41, 5.58], [10.22, 7.12, 9.49], [5.07, 9.18, 0.12], [0.66, 4.34, 6.94], [6.29, 6.96, 1.35], [8.1, 5.84, 3.9], [2.71, 6.12, 5.43], [1.01, 2.03, 8.63]], "Sn": [[4.8, 3.49, 6.82], [1.56, 4.43, 5.17], [5.83, 2.61, 1.51], [1.02, 10.33, 5.2]], "Zn": [[8.7, 0.42, 6.56], [1.27, 2.07, 2.65], [10.09, 2.81, 7.45], [4.6, 7.97, 1.78], [0.67, 10.54, 0.48], [5.82, 6.17, 7.75], [5.38, 5.51, 0.65], [6.34, 1.39, 8.75], [4.94, 8.24, 5.35], [6.21, 0.54, 5.6], [8.75, 10.1, 3.37], [9.14, 5.61, 5.54], [1.55, 8.74, 2.8], [10.37, 5.66, 8.13], [3.54, 3.71, 9.52], [0.26, 8.55, 8.1], [6.71, 10.18, 1.08], [3.09, 6.33, 7.44], [7.03, 7.39, 3.28], [0.69, 2.83, 10.37]]}}, "density": {"method": "The volume that VASP's r²SCAN+rVV10 gave after the learned potential's quench.", "known_error": "It was 4% from the measured density (root mean square) in 45 oxide glasses and dense films.", "g_per_cm3": 5.76}, "thermal_conductivity": {"method": "Calculated by the harmonic theory of Allen and Feldman, in r²SCAN+rVV10 without spin, by our plane-wave PAW DFT code. That relaxed the cell's atoms again at its volume, to 0.003 eV/Å, and found its force constants by perturbation theory, at 500 eV and Γ. They were interpolated to 4×4×4 wavevectors, with the long-ranged forces of the Born charges. A mode's diffusivity sums its couplings to the others by the heat flux, and we gave that sum's delta function a Gaussian's standard deviation of 1 meV, which is four spacings of the lower half of the modes. The modes have Bose–Einstein statistics, and the structure is frozen at every temperature. Anharmonicity, the long free paths of sound waves, any electrons' heat and a film's interfaces are left out.", "known_error": "It usually reads low, and it failed its check on films. For about 55 bulk oxide glasses at room temperature, it gave a median 0.8 of the measured value, and 0.65 to 1.1 for eight in ten. About a quarter of those were measured as diffusivities, which we multiplied by our own heat capacities. For 19 oxide and nitride films the median was 0.8 too, but that range was 0.5 to 1.6, and it predicted the changes between one laboratory's films no better than assuming none. In–Zn and In–Ga–Zn oxides read 0.45 to 0.75, and no oxide of Hf or Zr could be checked. Other temperatures are nearly unchecked, and the cold values can be much lower still, as Si₃N₄'s was at 100 K.", "cautions": ["Some of these results are doubtful; see the notes after them."], "at_300_k_w_per_m_k": 0.79, "along_x_y_and_z_at_300_k_w_per_m_k": [0.744, 0.796, 0.83], "by_temperature_w_per_m_k": {"100 K": 0.467, "150 K": 0.601, "200 K": 0.689, "250 K": 0.749, "300 K": 0.79, "400 K": 0.841, "500 K": 0.868, "600 K": 0.885}, "notes_on_the_results": {"cautions": ["In this cell, some interpolated modes away from Γ are imaginary, and are left out.", "In this cell, halving or doubling the Gaussian changes the value at 100 K by 10%."]}}, "dielectric_response": {"method": "Perturbation theory in r²SCAN+rVV10 by our DFT code, on a shifted 2×2×2 mesh, with the ions' part from the harmonic modes at Γ. One soft mode can dominate that part in a cell.", "known_error": "These weren't themselves checked against measurements. In 356 oxide cells both constants were a median 2% above those of a method in VASP, whose static constant erred by about 25% against measured oxides. That one was 1.6 to 1.8 times too high for five of nine films with much La or Zr, and only 0.4 to 0.6 of the four highest measured constants, those of Nb₂O₅, SrTa₂O₆, LaLuO₃ and a bismuth borate.", "electronic_dielectric_constant": 3.97, "static_dielectric_constant": 14.6, "mean_born_charges_e": {"Ge": 3.51, "In": 3.26, "O": -2.01, "Sn": 4.0, "Zn": 2.18}}, "run_times": ["r²SCAN+rVV10 relaxation, perturbation theory with a field and Allen–Feldman sums in our DFT code (97 atoms): 553 s on 16 vCPUs (AMD EPYC)."]}